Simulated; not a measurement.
{"formula": "SrAg2Se2", "space_group": "P-3m1", "property": "Seebeck coefficient against doping and temperature", "of": {"carriers": "electrons"}, "method": {"name": "Boltzmann equation at a constant relaxation time, on r²SCAN's bands with spin–orbit coupling and without rVV10", "program": "The DFT code and BoltzTraP2 26.3.1", "known_error": "In our tests on 18 doped crystals with gaps under 1 eV in r²SCAN, it missed 76 measured coefficients by 24 μV/K in the median, and nine in ten by under 100."}, "notes": ["BoltzTraP2 interpolated the bands from 98 k-points that symmetry leaves distinct, and misses further points near the edges by about 2 meV.", "Each mass is that of one parabolic band with as many electrons and the same conductivity or Seebeck coefficient.", "The values without an axis are for grains of all orientations side by side.", "While one sign of carrier conducts, the coefficient depends on how the relaxation time changes with energy, and not on its length. The second set of values has scattering in proportion to the density of states, which in doped crystals missed measurements by more, nearly always falling short, and sometimes had the wrong sign.", "The highest power factor is sought among the dopings of 10¹⁷ to 10²¹ per cm³ that give the coefficient the carriers' own sign, and leave the Fermi level within 0.5 eV of the gap.", "Doping only moves the Fermi level in the static crystal's bands, which is crude at 10²¹ per cm³. Phonon drag and polarons are left out, and whether the crystal can be so doped or so heated isn't calculated.", "The remaining notes are on the crystal's structure and ground state.", "r²SCAN+rVV10 puts Cu's and Ag's filled d levels too high, so such a compound's gap is typically 0.6 to 1.1 eV too narrow, and can close."], "caution": "Some of these results are doubtful; see the notes after them.", "values": {"net_doping_per_cm3": [1e+18, 1e+19, 1e+20, 1e+21], "seebeck_coefficient_microvolt_per_K": {"300 K": [-247, -91, -26, null], "600 K": [-339, -160, -52, null], "900 K": [-395, -211, -78, null]}, "seebeck_coefficient_with_scattering_by_density_of_states_microvolt_per_K": {"300 K": [-194, -53, -5, null], "600 K": [-280, -106, -12, null], "900 K": [-332, -147, -23, null]}, "seebeck_coefficient_by_axis_microvolt_per_K": {"a": {"300 K": [-246, -90, -25, null], "600 K": [-338, -158, -50, null], "900 K": [-393, -208, -75, null]}, "c": {"300 K": [-248, -93, -28, null], "600 K": [-342, -163, -55, null], "900 K": [-399, -215, -82, null]}}, "conductivity_over_relaxation_time_1e18_per_ohm_m_s": {"300 K": [0.18, 1.7, 11, null], "600 K": [0.17, 1.5, 11, null], "900 K": [0.15, 1.4, 11, null]}, "conductivity_over_relaxation_time_by_axis_1e18_per_ohm_m_s": {"a": {"300 K": [0.18, 1.6, 11, null], "600 K": [0.16, 1.5, 10, null], "900 K": [0.15, 1.4, 10, null]}, "c": {"300 K": [0.18, 1.7, 12, null], "600 K": [0.17, 1.6, 12, null], "900 K": [0.16, 1.5, 12, null]}}, "undoped_seebeck_coefficient_microvolt_per_K": {"600 K": -591, "900 K": -388}, "undoped_seebeck_coefficient_with_scattering_by_density_of_states_microvolt_per_K": {"600 K": -792, "900 K": -526}, "undoped_seebeck_coefficient_by_axis_microvolt_per_K": {"a": {"600 K": -604, "900 K": -401}, "c": {"600 K": -566, "900 K": -364}}, "undoped_conductivity_over_relaxation_time_1e18_per_ohm_m_s": {"600 K": 0.00038, "900 K": 0.016}, "undoped_conductivity_over_relaxation_time_by_axis_1e18_per_ohm_m_s": {"a": {"600 K": 0.00038, "900 K": 0.016}, "c": {"600 K": 0.00039, "900 K": 0.017}}, "undoped_carriers_of_each_sign_per_cm3": {"600 K": 2000000000000000.0, "900 K": 9.2e+16}, "fermi_level_above_the_conduction_band_bottom_eV": {"300 K": [0.0, 0.11, 0.41, null], "600 K": [-0.07, 0.08, 0.4, null], "900 K": [-0.16, 0.04, 0.38, null]}, "conductivity_mass_in_electron_masses": {"300 K": [0.15, 0.17, 0.25, null], "600 K": [0.17, 0.18, 0.26, null], "900 K": [0.19, 0.2, 0.27, null]}, "seebeck_mass_in_electron_masses": {"300 K": [0.14, 0.15, 0.19, null], "600 K": [0.15, 0.16, 0.19, null], "900 K": [0.16, 0.16, 0.19, null]}, "highest_power_factor_over_relaxation_time_1e10_W_per_m_K2_s": {"300 K": 1.5, "600 K": 4.0, "900 K": 7.2}, "doping_at_that_power_factor_per_cm3": {"300 K": 5e+18, "600 K": 1e+19, "900 K": 3e+19}, "seebeck_coefficient_at_that_power_factor_microvolt_per_K": {"300 K": -132, "600 K": -135, "900 K": -135}, "gap_of_these_bands_eV": 0.93}, "structure": {"cell": {"a": 4.41, "c": 7.231}, "sites": [["Ag", "2d", "1/3", "2/3", 0.3822], ["Sr", "1a", 0, 0, 0], ["Se", "2d", "1/3", "2/3", 0.76]], "relaxed_in": "r²SCAN+rVV10", "starting_structure": "a calculated one, made by putting other elements into a structure from the Materials Project or the Crystallography Open Database and relaxing it with the learned potential PET-OMat"}, "ground_state": {"method": "r²SCAN+rVV10", "program": "dft", "energy_above_hull_meV_per_atom": 12, "magnetic_order": "none"}, "notes_on_the_results": {"notes": ["The bands have a gap of 0.93 eV, against a gap of 1.03 eV without spin–orbit coupling.", "Within 0.3 eV of their bottom, the conduction bands have minima at Γ (one valley).", "The undoped values hang on the gap, and the coefficient above all on the assumption that electrons and holes have the same relaxation time. At 600 and 900 K they hold only for a perfect crystal, since a real one's defects can outnumber so few carriers. At 300 K the gap is too wide for the sums to give them.", "A null Seebeck coefficient at one doping is where the Fermi level would lie over 0.5 eV beyond the gap, which wasn't calculated."]}, "run_times": {"this_property": ["r²SCAN single point, 2 runs (5 atoms): 5 s (100 k-points) and 8 s (375 k-points) on 4 vCPUs (AMD EPYC).", "r²SCAN single point with band energies, 2 runs (5 atoms, 100 k-points): 6 s (bands at 3 k-points) and 12 s (bands at 68 k-points) on 4 vCPUs (AMD EPYC).", "r²SCAN+SOC single point with band energies, 3 runs (5 atoms, 100 k-points): from 5 s (bands at 3 k-points) to 17 s (bands at 44 k-points) on 4 vCPUs (AMD EPYC), summing to 29 s.", "r²SCAN+SOC single point with band energies (5 atoms, 100 k-points, bands at 60 k-points): 7 s on 16 vCPUs (AMD EPYC).", "BoltzTraP2, band interpolation and Boltzmann transport (5 atoms, 6 bands, 98 irreducible k-points): 11 s on 4 vCPUs (Intel Xeon).", "BoltzTraP2, band interpolation and search for valleys (5 atoms, 6 bands, 98 irreducible k-points): 11 s on 4 vCPUs (Intel Xeon).", "Together these used 7.3 vCPU-minutes."]}}